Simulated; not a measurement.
{"material": "perovskite CaTiO₃ with 1 La for Ca and 1 Al for Ti in 8 formula units, with its cations in a quasi-random order, stress-free", "wanted": "its permittivity, soft modes and gap, as a capacitor's dielectric", "series": ["perovskite CaTiO₃ with n times 1 La for Ca and 1 Al for Ti, with its cations in a quasi-random order, stress-free: the share changes", "perovskite ATiO₃ with 1 La for A and 1 Al for Ti in 8 formula units, with its cations in a quasi-random order, stress-free: A changes", "perovskite CaTiO₃ with 1 M for Ca and 1 Al for Ti in 8 formula units, with its cations in a quasi-random order, stress-free: M changes", "perovskite CaTiO₃ with 1 La for Ca and 1 M for Ti in 8 formula units, with its cations in a quasi-random order, stress-free: M changes", "perovskite CaTiO₃ with 1 La for Ca in 8 formula units, made neutral, with its cations in a quasi-random order, stress-free: what makes it neutral changes"], "method": "Plane-wave PAW DFT in VASP 6.6.1 (a patched build, r10), at 0 K and without spin, in a neutral periodic cell, Ca₇LaTi₇AlO₂₄. It has a cutoff of 600 eV, mostly the GW potentials, a correction for Pulay stress, and 8 k-points, moved a quarter of a step off Γ. Its cations' order is the one in that cell whose pair correlations are nearest to a random alloy's. The learned potential PET-MAD searched for distortions from 34 shaken starts, and PBEsol relaxed its lowest 3 minima and went on from the lowest. Each functional relaxed the atoms and the lattice itself, and went on downhill wherever a vibration at Γ was unstable, alone or with a strain, whose stiffness was taken from the learned potential. So only distortions with this cell's period were tried. Force constants are by central differences: along all 117 directions in PBEsol, and along the soft and polar ones (19 in r²SCAN+rVV10 and 22 in the LDA) in the others, with PBEsol's between the rest. Optical permittivities and Born charges are by perturbation theory, which VASP doesn't have for meta-GGAs. So each permittivity that is labelled r²SCAN+rVV10 has that functional's structure and forces, but PBEsol's optical part and Born charges on that structure. For fields of 1 MV/cm, the atoms are relaxed at fixed strain under the field's forces on their zero-field Born charges, with the symmetry that the field leaves. Gaps are on a finer mesh through Γ. A hybrid's is for the r²SCAN+rVV10 structure, as PBEsol's gap there plus the hybrid's change from it on a coarse mesh. The dielectric-dependent hybrid is PBE0 with its share of exact exchange set to 1 over PBEsol's mean optical permittivity there.", "definitions": "Permittivities are relative and at fixed strain, for one domain with classical ions at 0 K, and have no part from moving walls, hopping defects or carriers. a, b and c are the conventional axes of the ideal perovskite structure, as this cell deforms them. Where it shears them, values along a, b and c are along the three perpendicular directions that lie nearest to them. A mean is a third of the trace. A numerical range is for every force constant being 0.1 eV/Å² stiffer or softer, and a permittivity is given as over a value where a direction that carries a dipole is too flat to resolve. The permittivity between two fields is the change in electric displacement over the change in field, each applied to the relaxed cell. An axis's soft mode is the lowest transverse vibration that gives at least a tenth of the ions' permittivity along it, or else the one that gives most. Where several give about a tenth, a slight change in the forces can change which that is. A negative frequency is an imaginary one. A polar distortion is one that allows a polarisation which the ions on their ideal sites wouldn't, and may be only a dopant's off-centring. Shifts are from the nearest ideal sites, less the anions' mean shift. Their polarisation has no part from the electrons, and includes that of the atoms that move around a dopant or vacancy, which isn't ferroelectricity. Space groups hold within 0.012 Å, and coordinations are Hoppe's effective ones. A cell's framework is the bonds of the cations on Ti's sites, up to 1.3 times each one's mean length. The cell counts as its phase while it keeps most of the ideal framework's bonds, gains few others, and keeps roughly its shape, so it may be tilted, distorted, or rebuilt around a dopant.", "known_errors": ["Against measurements, where the first method is judged by marks that were set beforehand. In these checks alone, a cell with any polar distortion counts as having a 1/ε of 0, since none of the measured crystals is ferroelectric.", "1/ε of titanates and KTaO₃ at room temperature, in r²SCAN+rVV10, PBEsol and the LDA: 5 values are off by a mean 46%, 61% and 32%, or with signs −43%, −61% and −12% (mark 20%). That misses. Scored again afterwards, with each polar cell's own permittivity: 5 values are off by a mean 36%, 42% and 32%, or with signs −33%, −41% and −12%.", "1/ε of rutile, titanates and BaZrO₃ under 50 K, in r²SCAN+rVV10, PBEsol and the LDA: 6 values are off by a mean 32%, 49% and 31%, or with signs −27%, −49% and −2.7% (mark 20%). That misses.", "1/ε between undoped oxides or their axes, in r²SCAN+rVV10, PBEsol and the LDA: 20 changes are off by 23%, 24% and 26% of their mean size (mark 50%); the sign is right in 20, 20 and 20 of 20 (mark 80%). That passes. Scored again afterwards, with each polar cell's own permittivity: 20 changes are off by 24%, 26% and 26% of their mean size; the sign is right in 20, 19 and 20 of 20.", "1/ε with doping or alloying, in rutile, perovskites and MgO, where Al in rutile has only a sign, in r²SCAN+rVV10, PBEsol and the LDA: 7 changes are off by 132%, 122% and 136% of their mean size (mark 50%); the sign is right in 8, 5 and 7 of 10 (mark 80%). That misses. Scored again afterwards, with each polar cell's own permittivity: 7 changes are off by 62%, 72% and 63% of their mean size; the sign is right in 8, 6 and 7 of 10.", "Whether a crystal, alloy or strained film is ferroelectric when cold, in r²SCAN+rVV10, PBEsol and the LDA: it's right in 17, 15 and 17 of 19 (mark 80%). That passes.", "SrTiO₃'s permittivity between ±1 MV/cm at room temperature, from a fit that is probably extrapolated, and which of two directions in rutile a field lowers more, in r²SCAN+rVV10, PBEsol and the LDA: 1 value is off by 39%, 54% and 17%, or with signs 39%, 54% and 17% (mark 30%); the sign is right in 1, 1 and 1 of 1 (mark 100%). That misses.", "Undoped oxides' soft modes at room temperature, in r²SCAN+rVV10, PBEsol and the LDA: 11 values are off by a mean 17%, 27% and 15%, or with signs −14%, −27% and −9% (mark 15%). That misses.", "Undoped oxides' lattice constants at room temperature, in r²SCAN+rVV10, PBEsol and the LDA: 12 values are off by a mean 0.2%, 0.3% and 1.2%, or with signs −0.2%, −0.3% and −1.2% (mark 0.5%). That passes.", "Undoped oxides' optical permittivity, which for the first method is PBEsol's on its structure, in r²SCAN+rVV10, PBEsol and the LDA: 7 values are off by a mean 15%, 16% and 15%, or with signs 15%, 16% and 15% (mark 10%). That misses.", "Undoped oxides' gaps, mostly optical ones, in HSE06, the dielectric-dependent hybrid, r²SCAN+rVV10, PBEsol and the LDA: 18 values are off by a mean 8%, 6%, 29%, 42% and 40%, or with signs −2.6%, 3.0%, −29%, −42% and −40% (mark 10%); 11 changes are off by 38%, 20%, 38%, 48% and 43% of their mean size (mark 50%); the sign is right in 10, 11, 10, 9 and 10 of 11 (mark 80%). That passes.", "Undoped CaTiO₃'s permittivity in r²SCAN+rVV10 is about 290 to 590 along its axes, against a measured 170 at room temperature (quoted by Železný and others).", "A ferroelectric cell's permittivity is that of one frozen domain. So a dopant or strain that makes it more polar can lower it here, and yet raise it at room temperature, by bringing the Curie point nearer. No such permittivity has a check against measurements.", "A finer k-mesh moved a soft mode's force constant by up to 0.1 eV/Å² in rutile, anatase and SrTiO₃, which is about 3% of a permittivity of 100, and 30% of one of 1,000. Equivalent axes can differ by as much. Four cases were repeated whole on finer meshes, which moved their gaps by under 1%.", "In the first 63 repeats in Quantum ESPRESSO, with other potentials, PBEsol's 1/ε differed by a median 3%. Soft crystals differed more: KTaO₃'s permittivity was about 330 here and 2,500 there, and BaO's 109 and 75.", "A doped cell is one arrangement, and not an average over them. So the arrangement, and the cell's shape, can decide the sign of a change, and of a trend with the share.", "The learned potential slightly favours polar forms. Of the first 135 cells that were searched again from another seed, two ended lower, by 1 and 4 meV per formula unit. "], "doubts": ["Some of these results are doubtful; see the notes after them."], "mean_static_permittivity": {"LDA": 134}, "principal_static_permittivities": {"LDA": [112, 134, 157]}, "optical_permittivity_along_a_b_c": {"LDA": [6.02, 5.98, 5.96]}, "soft_mode_along_a_b_c_per_cm": {"LDA": [82, 77, 94]}, "its_share_of_the_ions'_permittivity": {"LDA": [0.3, 0.47, 0.14]}, "gap_eV": {"LDA": 2.32, "HSE06": 3.83, "dielectric-dependent hybrid": 3.82}, "dielectric-dependent_hybrid's_share_of_exact_exchange": 0.168, "space_group": {"r²SCAN+rVV10": "P1, with a polar distortion", "PBEsol": "P1, with a polar distortion", "LDA": "P1, barely polar"}, "a_b_c_A": {"LDA": [3.769, 3.775, 3.765]}, "angles_deg": {"LDA": [90.0, 90.0, 90.8]}, "volume_per_formula_unit_A3": {"LDA": 53.55}, "mean_polar_shift_of_Ti_along_a_b_c_A": {"LDA": [0.003, 0.006, 0.003]}, "polarisation_of_the_ions'_shifts_by_formal_charges_uC_per_cm2": {"LDA": 0.9}, "mean_angle_at_the_anions_that_join_octahedra_deg": {"LDA": 155.0}, "changes": {"from": "perovskite CaTiO₃, stress-free", "1000 over the mean static permittivity": {"LDA": 2.2, "methods_agree_on_the_sign": "yes", "note": "In PBEsol this change is only an estimate, since a direction in the cell that it's compared with is too flat to resolve. With a force constant of 0.02 eV/Å² there, 1000 over that cell's permittivity is 0.2, but it could be from 0 to 0.9."}, "the permittivity between fields of ±1 MV/cm along the most polarisable axis": {"LDA": -38.0, "methods_agree_on_the_sign": "yes"}, "the gap, in eV": {"LDA": -0.1, "HSE06": -0.14, "dielectric-dependent hybrid": -0.04, "methods_agree_on_the_sign": "yes"}}, "notes_on_the_results": {"doubts": ["In r²SCAN+rVV10 and PBEsol a vibration that carries a dipole is so soft that the static permittivity along a (the most polarisable axis in PBEsol) is uncertain by more than 20%.", "The functionals differ more than twofold on the static permittivity along a (the most polarisable axis in PBEsol).", "In r²SCAN+rVV10 and PBEsol the cell is polar, so its permittivity may be a frozen ferroelectric's, and far from that at room temperature."]}, "run_times": ["a search with the learned potential PET-MAD, 3 runs (20 to 40 atoms): 93 to 206 s each on 16 vCPUs (AMD EPYC).", "PBEsol relaxation in VASP, 4 runs (40 atoms): 228 to 691 s each on 32 vCPUs (AMD EPYC, Intel Xeon).", "PBEsol forces on displaced atoms in VASP, 13 runs (40 atoms): 1,219 to 2,236 s each on 32 vCPUs (AMD EPYC, Intel Xeon).", "r²SCAN+rVV10 relaxation in VASP (40 atoms): 972 s on 32 vCPUs (AMD EPYC).", "PBEsol permittivity and Born charges by perturbation theory in VASP, 2 runs (40 atoms): 1,636 to 1,824 s each on 32 vCPUs (AMD EPYC).", "r²SCAN+rVV10 forces on displaced atoms in VASP, 8 runs (40 atoms): 647 to 1,467 s each on 32 vCPUs (AMD EPYC, Intel Xeon).", "r²SCAN+rVV10 relaxation under constant forces in VASP, 4 runs (40 atoms): 1,324 to 1,756 s each on 32 vCPUs (AMD EPYC, Intel Xeon).", "r²SCAN+rVV10 levels on a fine mesh in VASP (40 atoms): 888 s on 32 vCPUs (AMD EPYC).", "PBEsol relaxation under constant forces in VASP, 2 runs (40 atoms): 513 to 844 s each on 32 vCPUs (AMD EPYC).", "PBEsol levels on a fine mesh in VASP, 2 runs (40 atoms): 538 to 597 s each on 32 vCPUs (AMD EPYC).", "LDA relaxation in VASP (40 atoms): 832 s on 32 vCPUs (AMD EPYC).", "LDA forces on displaced atoms in VASP, 3 runs (40 atoms): 751 to 1,858 s each on 32 vCPUs (AMD EPYC).", "LDA permittivity and Born charges by perturbation theory in VASP (40 atoms): 1,627 s on 32 vCPUs (AMD EPYC).", "LDA relaxation under constant forces in VASP, 2 runs (40 atoms): 403 to 429 s each on 32 vCPUs (AMD EPYC, Intel Xeon).", "LDA levels on a fine mesh in VASP (40 atoms): 637 s on 32 vCPUs (AMD EPYC).", "HSE06 single point in VASP, 3 runs (20 to 40 atoms): 255 to 1,231 s each on 32 vCPUs (AMD EPYC).", "dielectric-dependent hybrid single point in VASP (40 atoms): 1,046 s on 32 vCPUs (AMD EPYC).", "PBEsol relaxation in VASP, 6 runs (20 atoms): 97 to 380 s each on 16 vCPUs (AMD EPYC, Intel Xeon).", "PBEsol forces on displaced atoms in VASP, 4 runs (20 atoms): 582 to 889 s each on 16 vCPUs (AMD EPYC, Intel Xeon).", "r²SCAN+rVV10 relaxation in VASP, 2 runs (20 atoms): 630 to 671 s each on 16 vCPUs (AMD EPYC).", "PBEsol permittivity and Born charges by perturbation theory in VASP, 2 runs (20 atoms): 805 to 872 s each on 16 vCPUs (AMD EPYC).", "r²SCAN+rVV10 forces on displaced atoms in VASP, 5 runs (20 atoms): 498 to 1,066 s each on 16 vCPUs (AMD EPYC, Intel Xeon).", "LDA relaxation in VASP, 2 runs (20 atoms): 141 to 229 s each on 16 vCPUs (AMD EPYC).", "LDA forces on displaced atoms in VASP, 3 runs (20 atoms): 151 to 623 s each on 16 vCPUs (AMD EPYC).", "PBEsol levels on a fine mesh in VASP, 2 runs (20 atoms): 107 to 130 s each on 16 vCPUs (AMD EPYC, Intel Xeon)."]}